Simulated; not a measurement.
{"formula": "K3Sr2RuO6", "space_group": "C2/m", "property": "effective masses", "method": {"name": "r²SCAN without spin–orbit coupling or phonons, as the bare bands' conductivity masses, averaged over each edge's carriers at 300 K", "program": "The DFT code and BoltzTraP2 26.3.1"}, "notes": ["A carrier's mass is the harmonic mean over directions.", "The distance to the next band is the least at one k-point, among the states within 0.1 eV of the edge.", "The moments are held in their order, which a real crystal may have lost at 300 K. Another order, even of nearly the same energy, can halve or double a heavy mass.", "Values are capped at 50 mₑ. A heavier mass is only rough, and the interpolation's noise can make it far too light.", "The remaining notes are on the crystal's structure and ground state.", "r²SCAN can choose the wrong magnetic order, or give one to a crystal that really has none."], "caution": "Some of these results are doubtful; see the notes after them.", "structure": {"cell": {"a": 6.044, "b": 10.469, "c": 6.413, "beta": 108.45}, "sites": [["K", "2a", 0, 0, 0], ["K", "4g", 0, 0.3376, 0], ["Sr", "4h", 0, 0.167, 0.5], ["Ru", "2d", 0, 0.5, 0.5], ["O", "4i", 0.2881, 0, 0.6866], ["O", "8j", 0.2001, 0.3629, 0.6887]], "relaxed_in": "r²SCAN", "starting_structure": "a calculated one from the Alexandria database"}, "values": {"electron_mass_mₑ": 9.8, "electron_masses_by_direction_mₑ": {"along a": 3.4, "along b": "over 50", "normal to the ab plane": "over 50"}, "electron_density_of_states_mass_mₑ": 13, "effective_density_of_conduction_states_at_300_K_per_cm3": 1.2e+21, "distance_to_the_next_conduction_band_of_its_spin_eV": 0.0, "hole_mass_mₑ": 8.7, "hole_masses_by_direction_mₑ": {"along a": 3.1, "normal to the ab plane": "over 50", "along b": "over 50"}, "hole_density_of_states_mass_mₑ": 15, "effective_density_of_valence_states_at_300_K_per_cm3": 1.5e+21, "distance_to_the_next_valence_band_of_its_spin_eV": 0.0}, "ground_state": {"method": "r²SCAN", "program": "dft", "energy_above_hull_meV_per_atom": 0, "magnetic_order": "antiferromagnetic"}, "notes_on_the_results": {"notes": ["Electrons: 3.42 mₑ along a, 98 along b and 280 normal to the ab plane, with a harmonic mean of 9.80. Their density-of-states mass, with all bands and valleys, is 12.9 mₑ. At the edge's own wavevector, the next band of its spin lies 0.11 eV higher. Among the states within 0.1 eV of the edge, that vertical distance falls to zero.", "Holes: 3.11 mₑ along a, 76 normal to the ab plane and 110 along b, with a harmonic mean of 8.74. Their density-of-states mass, with all bands and valleys, is 15.1 mₑ. At the edge's own wavevector, the next band of its spin lies 0.09 eV lower. Among the states within 0.1 eV of the edge, that vertical distance falls to zero.", "The gap of these bands, 1.72 eV, is well under HSE06's, 3.06, so their edges may be other states than the real ones, or have other shapes.", "The magnetic cell is twice as large as the crystal's primitive cell. That folds the bands, so the next band can be the same one, brought from another wavevector.", "The remaining notes are on the crystal's structure and ground state.", "Without a U, the gap in r²SCAN of a compound with moments on an open d shell can be several times too narrow.", "The ground state leaves out spin–orbit coupling, which is strong on Ru, and can change or remove the moments, and with them the order and any gap."], "on_the_method": {"known_error": "We have no test on magnets or on bands as narrow as its electrons' and holes', whose masses depend strongly on the functional, and whose real carriers often hop as small polarons."}}, "run_times": {"this_property": ["r²SCAN single point with band energies, 6 runs (24 atoms, 108 k-points, spin-polarised): from 21 s (bands at 1 k-point) to 2.3 min (bands at 320 k-points) on 16 vCPUs, summing to 6.9 min.", "BoltzTraP2, band interpolation and Boltzmann transport (24 atoms, 12 bands, 475 irreducible k-points): 7 s on 4 vCPUs (AMD EPYC).", "Together these used 1.8 vCPU-hours."]}}